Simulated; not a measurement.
{"material": "amorphous SiO₂/largely crystalline HfO₂ with an oxide layer of 75% Ba and 25% V", "family": "dipole layers between amorphous silica and largely crystalline hafnia", "design": {"dopant": "V", "codopant": "Ba", "share": 75}, "added_cations_1e14_per_cm2": {"Ba": 5.44, "V": 1.81}, "method": "Learned potentials made this structure. NEP89 quenched the two films, and PET-MAD relaxed them, and then, with every mass set to 25 u, melted the middle of the stack at 5000 K, held it at 3200 K for 4.5 ps, cooled it to 1400 K in 9 ps and then to 100 K, and relaxed it. r²SCAN at 500 eV (PAW, Γ point, dipole correction) then relaxed it for up to 12 steps, towards 0.12 eV/Å. Atoms tagged 0 stayed where the potentials put them, and those tagged 2 moved as one body. The undoped stacks' and crystalline oxides' values were calculated beforehand in the DFT code, with the same PAW files. A threshold shift is the vacuum step of a blank, which is the same stack with a layer of HfO₂, less this stack's.", "check_against_measurements": "This method missed its check: for six elements, differences between mean shifts were 0.32 V off, where 0.25 was allowed and predicting no change gives 0.44. That supports a large change's direction, and not its size. The other quantities are unchecked. No measured shift was compared for Ba. No measured shift was compared for V.", "limits": "There is no silicon channel, gate metal or fixed charge, and the layer was put at the interface by hand. The potentials have no explicit long-range electrostatics. PET-MAD's energies favour large dipoles more than r²SCAN's do, so it probably exaggerates differences between layers. The slab's free faces can set its gap. The melt's height is fixed by an assumed volume for each oxide, which the added thickness mostly repeats.", "note": "This is one small glass. Its step scatters from glass to glass by 0.6 to 1.2 V, depending on the layer, so only the mean of many is a prediction. A state's shares are as the DFT code divides it among the atoms, and another division would give other shares.", "zero_of_the_shifts": "The blank only adds HfO₂ to HfO₂, which should shift nothing, yet its vacuum step lies 0.26 ± 0.05 V from that of the stack with no layer, for an unknown cause. So the zero of these shifts is unsure by about that much, and those from the blank were mostly more negative than the measured ones.", "threshold_shift_of_all_cells_V": {"mean": -1.229, "standard_error": 0.091, "cells": 128, "mean_from_the_stack_with_no_layer": -0.965}, "r2SCAN": {"vacuum_step_hafnia_less_silica_eV": -0.191, "slab_gap_eV": 2.272, "highest_filled_state_shares": {"Si": 0.03, "O": 0.94, "Hf": 0.0, "Ba": 0.03, "V": 0.0}, "lowest_empty_state_shares": {"Si": 0.01, "O": 0.27, "Hf": 0.01, "Ba": 0.01, "V": 0.7}, "threshold_shift_V": -1.182, "largest_force_left_eV_per_angstrom": 0.299, "dopants": {"Ba": {"effective_coordination_number": 5.66, "oxygen_bond_angstrom": 2.722, "share_of_its_oxygens_on_Si": 0.74, "share_of_its_oxygens_on_Hf": 0.22}, "V": {"effective_coordination_number": 3.85, "oxygen_bond_angstrom": 1.732, "share_of_its_oxygens_on_Si": 0.22, "share_of_its_oxygens_on_Hf": 0.56}}, "Si_O_Si_bridges": 41, "oxygens_on_one_Si": 14, "O_O_bonds": 0}, "structure_from_the_learned_potentials": {"cell_angstrom": [10.5, 10.5, 30.0], "elements": "Si Si Si O Si O Si O O O O Si Si Si Si O O Si O Si Si O O Si O Si O O Si O O Si O Si O Si Si O Si Si Si O O O O O O O O Si O O O O Si O O O O O O O O O O O O O O O O O O Hf Hf O O O O O O O O O Hf O O O O O O O O Hf O O O Hf O Hf O O Hf O Hf Hf Hf O O O Hf O O Hf Hf O O Hf O O Hf Hf O O O Hf Hf O O Hf Hf O Hf O O O O Hf Hf O O Hf O O O O O O Ba V O V O Ba O O O Ba Ba O Ba Ba O", "tags": "1011110001110111010111011010011010000100011100000101010010010000010101112111121121112221222121112212112211222222221122221121211112112121121212211111111111111111111", "positions_angstrom": [[10.378, 7.009, 16.554], [4.583, 10.281, 6.318], [4.616, 5.781, 10.698], [7.905, 0.1, 12.47], [10.478, 8.24, 12.21], [8.447, 3.948, 10.223], [7.96, 3.932, 8.704], [3.571, 0.845, 5.56], [2.392, 4.998, 7.822], [10.106, 4.51, 12.435], [5.645, 6.783, 9.875], [7.859, 6.868, 11.841], [2.43, 1.911, 6.077], [2.84, 1.394, 11.772], [5.168, 2.794, 10.627], [3.028, 0.842, 10.148], [4.439, 0.126, 7.921], [7.134, 3.595, 17.074], [9.932, 1.533, 7.576], [8.732, 4.123, 11.792], [7.872, 1.298, 11.456], [4.321, 5.975, 12.248], [4.771, 2.489, 9.099], [1.348, 7.991, 14.098], [5.441, 4.378, 10.607], [3.667, 1.329, 8.723], [3.169, 6.129, 9.934], [2.744, 3.464, 5.649], [8.448, 7.494, 6.875], [9.137, 7.476, 12.698], [0.411, 7.021, 14.983], [3.612, 7.319, 6.605], [3.563, 1.939, 16.722], [7.721, 10.218, 6.136], [0.664, 5.128, 5.956], [2.115, 6.365, 8.654], [6.062, 6.389, 8.344], [8.345, 2.633, 12.375], [2.249, 4.91, 6.197], [8.604, 1.15, 8.43], [9.87, 1.815, 5.973], [6.379, 2.168, 17.215], [10.388, 8.563, 10.631], [8.549, 6.746, 10.336], [9.361, 3.34, 5.635], [0.924, 1.578, 5.508], [7.606, 2.42, 8.245], [9.434, 7.773, 8.153], [8.337, 8.736, 5.834], [9.874, 7.362, 9.618], [4.711, 6.505, 7.483], [3.983, 2.673, 11.739], [7.852, 10.403, 7.749], [6.37, 1.81, 11.024], [9.651, 4.77, 6.379], [9.295, 4.494, 7.951], [0.68, 6.416, 9.406], [6.132, 10.405, 5.791], [3.072, 6.178, 5.549], [2.207, 3.739, 18.41], [4.128, 8.732, 6.019], [7.008, 7.414, 7.569], [8.808, 6.131, 6.044], [6.715, 4.896, 8.333], [2.352, 7.602, 7.615], [0.31, 9.234, 13.491], [8.712, 0.802, 5.393], [0.49, 8.39, 17.151], [2.51, 1.845, 7.704], [8.729, 0.995, 10.058], [6.661, 7.792, 12.264], [7.628, 5.283, 12.286], [8.681, 1.639, 24.534], [3.161, 6.867, 20.469], [8.383, 10.385, 20.45], [4.614, 6.846, 19.028], [2.044, 8.644, 20.767], [8.651, 3.39, 22.579], [6.57, 6.675, 15.081], [0.876, 1.768, 17.012], [0.996, 8.625, 24.607], [4.57, 8.674, 20.888], [7.299, 1.78, 20.363], [2.066, 5.04, 20.606], [4.805, 5.127, 23.063], [8.684, 8.631, 24.543], [8.648, 10.378, 22.587], [7.953, 3.648, 15.704], [5.925, 3.381, 22.767], [3.435, 1.632, 24.545], [8.654, 6.889, 22.578], [4.494, 10.276, 18.826], [0.681, 6.884, 22.778], [3.284, 3.404, 20.407], [1.989, 3.686, 15.342], [9.829, 5.143, 20.898], [3.436, 8.622, 24.534], [7.395, 6.88, 24.16], [2.048, 1.738, 20.422], [10.061, 5.135, 23.065], [0.236, 5.548, 17.106], [7.274, 5.121, 20.76], [7.389, 3.385, 24.159], [3.402, 6.861, 22.585], [8.436, 6.859, 20.5], [3.173, 10.363, 20.447], [10.061, 8.63, 23.076], [3.395, 10.384, 22.589], [3.396, 3.372, 22.58], [3.434, 5.118, 24.539], [10.062, 1.633, 23.072], [0.994, 1.633, 24.602], [0.992, 5.133, 24.597], [7.392, 10.382, 24.167], [5.868, 8.578, 19.234], [9.812, 6.91, 19.086], [0.673, 3.383, 22.781], [2.146, 10.379, 24.177], [6.246, 8.628, 24.591], [0.674, 10.38, 22.793], [8.591, 3.424, 20.428], [5.87, 5.177, 19.31], [6.24, 5.132, 24.589], [6.163, 5.044, 17.048], [8.682, 5.139, 24.53], [0.61, 5.224, 19.105], [5.782, 1.457, 19.036], [4.547, 1.529, 20.865], [7.003, 10.273, 18.909], [2.144, 6.875, 24.17], [0.577, 8.595, 19.269], [1.832, 6.935, 18.958], [4.804, 1.632, 23.069], [9.778, 8.669, 20.941], [6.242, 1.638, 24.592], [9.777, 1.59, 20.917], [7.266, 8.565, 20.706], [4.812, 8.626, 23.067], [0.502, 1.469, 19.132], [5.92, 10.382, 22.783], [6.123, 8.287, 16.991], [2.145, 3.379, 24.168], [5.927, 6.877, 22.769], [4.555, 5.139, 20.945], [10.142, 3.332, 19.068], [4.869, 3.385, 19.108], [8.688, 7.199, 16.477], [2.796, 8.34, 14.553], [7.735, 9.089, 14.328], [2.225, 2.891, 16.826], [7.636, 3.914, 18.607], [6.968, 6.841, 16.693], [7.122, 6.839, 18.792], [4.198, 8.654, 12.037], [3.396, 0.262, 12.723], [9.765, 10.366, 18.983], [1.805, 10.282, 18.859], [2.029, 4.598, 12.603], [10.123, 2.702, 14.572], [1.325, 7.319, 12.533], [5.86, 4.478, 14.098], [2.972, 9.877, 16.589], [1.493, 2.125, 12.175]]}, "structure_after_r2SCAN": {"cell_angstrom": [10.5, 10.5, 30.0], "elements": "Si Si Si O Si O Si O O O O Si Si Si Si O O Si O Si Si O O Si O Si O O Si O O Si O Si O Si Si O Si Si Si O O O O O O O O Si O O O O Si O O O O O O O O O O O O O O O O O O Hf Hf O O O O O O O O O Hf O O O O O O O O Hf O O O Hf O Hf O O Hf O Hf Hf Hf O O O Hf O O Hf Hf O O Hf O O Hf Hf O O O Hf Hf O O Hf Hf O Hf O O O O Hf Hf O O Hf O O O O O O Ba V O V O Ba O O O Ba Ba O Ba Ba O", "tags": "1011110001110111010111011010011010000100011100000101010010010000010101112111121121112221222121112212112211222222221122221121211112112121121212211111111111111111111", "positions_angstrom": [[11.193, 6.86, 16.068], [4.583, 10.281, 6.318], [4.641, 5.967, 10.692], [7.487, 0.025, 12.316], [10.755, 8.216, 12.068], [8.436, 3.882, 10.219], [7.96, 3.932, 8.704], [3.571, 0.845, 5.56], [2.392, 4.998, 7.822], [10.27, 4.398, 12.263], [5.678, 6.918, 9.834], [8.155, 6.717, 11.94], [2.43, 1.911, 6.077], [2.94, 1.436, 11.774], [5.158, 2.937, 10.587], [3.096, 0.822, 10.166], [4.439, 0.126, 7.921], [7.915, 3.513, 16.629], [9.932, 1.533, 7.576], [8.851, 3.982, 11.775], [7.805, 1.285, 11.415], [4.446, 6.273, 12.222], [4.771, 2.489, 9.099], [1.938, 8.061, 13.714], [5.379, 4.523, 10.565], [3.667, 1.329, 8.723], [3.193, 6.162, 9.902], [2.744, 3.464, 5.649], [8.448, 7.494, 6.875], [9.549, 7.29, 12.65], [1.261, 6.809, 14.504], [3.612, 7.319, 6.605], [4.522, 2.242, 15.986], [7.721, 10.218, 6.136], [0.664, 5.128, 5.956], [2.115, 6.365, 8.654], [6.062, 6.389, 8.344], [8.552, 2.458, 12.327], [2.249, 4.91, 6.197], [8.604, 1.15, 8.43], [9.87, 1.815, 5.973], [7.212, 2.056, 16.764], [10.371, 8.617, 10.547], [8.639, 6.652, 10.355], [9.361, 3.34, 5.635], [0.924, 1.578, 5.508], [7.606, 2.42, 8.245], [9.434, 7.773, 8.153], [8.337, 8.736, 5.834], [9.886, 7.353, 9.606], [4.711, 6.505, 7.483], [3.965, 2.787, 11.665], [7.852, 10.403, 7.749], [6.403, 2.037, 11.014], [9.651, 4.77, 6.379], [9.295, 4.494, 7.951], [0.691, 6.407, 9.402], [6.132, 10.405, 5.791], [3.072, 6.178, 5.549], [3.148, 3.784, 17.881], [4.128, 8.732, 6.019], [7.008, 7.414, 7.569], [8.808, 6.131, 6.044], [6.715, 4.896, 8.333], [2.352, 7.602, 7.615], [0.624, 9.184, 13.37], [8.712, 0.802, 5.393], [1.299, 8.267, 16.617], [2.51, 1.845, 7.704], [8.689, 0.938, 10.045], [7.049, 7.735, 12.362], [7.802, 5.152, 12.333], [9.601, 1.564, 24.026], [4.061, 6.805, 19.965], [9.317, 10.298, 19.942], [5.524, 6.77, 18.55], [2.946, 8.58, 20.234], [9.571, 3.314, 22.072], [7.257, 6.509, 14.751], [1.889, 1.758, 16.49], [1.916, 8.55, 24.1], [5.474, 8.622, 20.372], [8.235, 1.689, 19.917], [2.967, 4.972, 20.127], [5.725, 5.052, 22.556], [9.604, 8.556, 24.036], [9.568, 10.303, 22.08], [8.696, 3.649, 15.269], [6.845, 3.305, 22.26], [4.355, 1.556, 24.038], [9.574, 6.814, 22.07], [5.399, 10.236, 18.305], [1.601, 6.808, 22.27], [4.182, 3.348, 19.935], [2.819, 3.922, 14.861], [10.744, 5.066, 20.386], [4.357, 8.547, 24.026], [8.315, 6.805, 23.652], [2.971, 1.68, 19.872], [10.981, 5.06, 22.557], [1.067, 5.41, 16.637], [8.197, 5.035, 20.292], [8.31, 3.31, 23.652], [4.322, 6.786, 22.078], [9.339, 6.782, 20.004], [4.083, 10.284, 19.928], [10.981, 8.555, 22.569], [4.316, 10.309, 22.081], [4.316, 3.296, 22.072], [4.355, 5.043, 24.032], [10.982, 1.558, 22.564], [1.914, 1.558, 24.094], [1.912, 5.058, 24.09], [8.312, 10.307, 23.66], [6.77, 8.519, 18.724], [10.702, 6.839, 18.578], [1.593, 3.308, 22.274], [3.066, 10.303, 23.669], [7.166, 8.553, 24.084], [1.594, 10.305, 22.286], [9.51, 3.342, 19.928], [6.763, 5.09, 18.871], [7.16, 5.056, 24.081], [6.906, 4.925, 16.667], [9.602, 5.064, 24.023], [1.506, 5.162, 18.626], [6.703, 1.377, 18.618], [5.458, 1.438, 20.381], [7.924, 10.208, 18.418], [3.064, 6.799, 23.663], [1.481, 8.519, 18.723], [2.731, 6.852, 18.446], [5.724, 1.557, 22.562], [10.701, 8.61, 20.412], [7.162, 1.562, 24.085], [10.722, 1.502, 20.396], [8.178, 8.482, 20.186], [5.733, 8.551, 22.559], [1.416, 1.395, 18.614], [6.84, 10.306, 22.275], [7.043, 8.243, 16.55], [3.065, 3.304, 23.661], [6.847, 6.802, 22.261], [5.45, 5.073, 20.459], [11.056, 3.251, 18.551], [5.76, 3.297, 18.655], [9.515, 7.043, 15.953], [3.376, 8.499, 14.108], [8.273, 9.148, 14.249], [3.106, 3.033, 16.274], [8.494, 3.8, 18.141], [7.81, 6.704, 16.292], [8.019, 6.722, 18.3], [4.952, 9.053, 11.853], [3.61, 0.419, 12.779], [10.668, 10.311, 18.43], [2.708, 10.211, 18.319], [2.13, 4.816, 12.373], [10.69, 2.55, 14.321], [1.752, 7.528, 12.107], [5.793, 4.501, 14.109], [3.771, 10.157, 15.962], [1.546, 2.076, 12.146]]}, "run_times": ["melt and quench of 2 cells with the learned potential PET-MAD, 64 runs (163 atoms): 2,195 to 5,053 s each on 4 vCPUs (AMD EPYC, Intel Xeon).", "r²SCAN relaxation, 128 runs (163 atoms): 127 to 901 s each on 16 vCPUs (AMD EPYC, Intel Xeon).", "HSE06 single point, 4 runs (163 atoms): 440 to 866 s each on 16 vCPUs (AMD EPYC, Intel Xeon)."]}